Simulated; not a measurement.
{"formula": "La2IrZn3Ge4", "space_group": "P-4m2", "property": "orbital make-up of the electronic states", "method": {"name": "r²SCAN, with Löwdin's projections of the states", "program": "our DFT code", "known_error": "In our tests on 61 crystals, our DFT code and VASP agreed within 0.05 eV on a centre and 1 point on a share nine times in ten, but another choice of orbitals often changes a share by 10 to 60% of itself, and typically moves a centre by 0.1 eV, or by 0.3 for an early metal's d and 0.7 for a metal's p."}, "notes": ["Our DFT code projects the states on free atoms' orbitals, made orthogonal by Löwdin's method, and our own script averages over energy, so counts and shares are approximate.", "A shell's centre is the mean energy of the middle 80% of its filled states, over all its element's atoms, and its marks are the means around their 10% and 90% points. Its count includes its share of the bonds, so a formally empty shell has one too.", "In our tests against measurement (in arXiv:1505.05245 and arXiv:2007.11150), r²SCAN put the d states of Zn and Cd 1.6 to 3.2 eV too high.", "Energies are from the Fermi level, and states are counted down to −12 eV, or −17 for La 5d, Zn 3d, Ge 4s and Ge 4p. A shell may have gaps between its marks, so its centre is a mean and needn't be a level. Weight in a distant band can pull a mark far out, and the centre too.", "Densities of states are of both spins, and are converged to about 5%, except beside narrow peaks and in dips. Those at the Fermi level are averaged over about 0.1 eV, so beside a steep edge they take in its tail.", "The rest of the states lies in shells that aren't named, such as most elements' outer s, or in no orbital, as between the atoms. Most metals' empty p shells aren't projected on, so their neighbours' counts and shares take in part of that weight.", "The d shell of La is wide enough to take in part of the neighbours' states, so its weight in the filled states and at the Fermi level can be too high.", "The f shell of La is empty in the free atom, so its count is mixed in from other states, and its weight in the filled states and at the Fermi level depends much on the projection.", "These states are calculated without spin–orbit coupling, which would split Ir 5d."], "structure": {"cell": {"a": 4.349, "c": 10.264}, "sites": [["La", "2g", 0, 0.5, 0.2453], ["Ir", "1a", 0, 0, 0], ["Zn", "1b", 0.5, 0.5, 0], ["Zn", "2g", 0, 0.5, 0.6325], ["Ge", "1c", 0.5, 0.5, 0.5], ["Ge", "1d", 0, 0, 0.5], ["Ge", "2g", 0, 0.5, 0.8745]], "relaxed_in": "r²SCAN", "starting_structure": "a calculated one from the Alexandria database"}, "values": {"filled_shells": {"La 5d": {"electrons_per_atom": 2.3, "centre_eV": -2.79, "lower_mark_eV": -8.4, "upper_mark_eV": -0.4}, "La 4f": {"electrons_per_atom": 0.2, "centre_eV": -1.73, "lower_mark_eV": -5.4, "upper_mark_eV": -0.2}, "Ir 5d": {"electrons_per_atom": 8.2, "centre_eV": -2.54, "lower_mark_eV": -4.6, "upper_mark_eV": -0.7}, "Zn 3d": {"electrons_per_atom": 9.9, "centre_eV": -7.95, "lower_mark_eV": -8.3, "upper_mark_eV": -7.5}, "Ge 4s": {"electrons_per_atom": 1.5, "centre_eV": -8.92, "lower_mark_eV": -11.0, "upper_mark_eV": -3.5}, "Ge 4p": {"electrons_per_atom": 3.2, "centre_eV": -3.4, "lower_mark_eV": -7.1, "upper_mark_eV": -0.9}}, "states_at_the_fermi_level_per_eV_per_atom": 0.45, "mean_states_per_eV_per_atom_in_ranges_from_the_fermi_level": {"−1.5 to 0 eV": 0.48, "−0.3 to 0 eV": 0.49, "0 to 0.3 eV": 0.32, "0 to 1.5 eV": 0.39}, "shares_at_the_fermi_level_percent": {"Ge 4p": 32, "La 5d": 29, "Ir 5d": 18, "La 4f": 6, "Ge 4s": 4, "Zn 3d": 1, "the rest": 10}, "states_at_the_fermi_level_per_eV_per_atom_of_its_element": {"La 5d": 0.65, "La 4f": 0.13, "Ir 5d": 0.82, "Zn 3d": 0.016, "Ge 4s": 0.048, "Ge 4p": 0.36}}, "ground_state": {"method": "r²SCAN", "program": "our DFT code", "energy_above_hull_meV_per_atom": 97, "magnetic_order": "none"}, "notes_on_the_results": {"notes": ["Within 1.5 eV of the Fermi level the density of states, per eV and atom and averaged over about 0.1 eV, is highest (0.82) at the upper end of that range. Within 1.5 eV of the Fermi level it is lowest (0.23) at +0.90 eV."]}, "run_times": {"this_property": ["Our DFT code, r²SCAN single point with density of states (10 atoms, 256 k-points, 1,575-point k-mesh for the density of states): 55 s on 16 vCPUs (Intel Xeon)."]}}